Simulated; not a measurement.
{"formula": "ErCo3Si2", "space_group": "Imma", "property": "vacancy", "of": {"defect": "Er vacancy", "charge": 0}, "method": {"name": "r²SCAN supercell, relaxed in a fixed cell", "program": "our DFT code", "known_error": "In 25 pure metals the vacancy's energy was 0.3 eV from the measured one on average and up to 1.1 eV off; no alloy or metallic compound was checked, and of magnetic compounds only two oxides, whose O vacancies were 0.3 and 0.9 eV too high."}, "notes": ["It is in a supercell of 72 atoms that repeats every 10.3 Å.", "The 4f electrons of Er are held in the core, so their moments are left out, and their number can't change beside a vacancy.", "In the compound the chemical potential of Er is at most its element's, and wherever it is lower, the vacancy costs less by as much.", "The remaining notes are on the crystal's structure and ground state.", "Er is calculated as trivalent, with its 4f electrons held in the core, so their moment and levels are left out. Its PAW file is pslibrary's, regenerated with an added f projector that was set by agreement with VASP.", "r²SCAN puts the magnetic metals Cr, Fe and Co too low in energy beside many of their compounds, so one that has been made can seem unstable, most of all where that element is among its competing phases."], "values": {"formation_energy_with_its_atom_put_in_its_element_eV": 4.82, "the_same_with_no_atom_moved_eV": 5.41, "element_as": "hcp Er (space group P6_3/mmc; taken without spin, though weak 5d moments would lower that metal by about 20 meV per atom in r²SCAN with 4f frozen)", "change_of_net_moment_without_4f_moments_muB": 0.0}, "structure": {"cell": {"a": 6.781, "b": 8.943, "c": 5.183}, "sites": [["Er", "4e", 0, 0.25, 0.715], ["Co", "4c", 0.25, 0.25, 0.25], ["Co", "8f", 0.2786, 0, 0], ["Si", "8h", 0, 0.08, 0.2028]], "relaxed_in": "r²SCAN", "starting_structure": "a calculated one from the Materials Project"}, "ground_state": {"method": "r²SCAN", "program": "our DFT code", "energy_above_hull_meV_per_atom": 15, "magnetic_order_without_4f_moments": "none"}, "notes_on_the_results": {"notes": ["Relaxing moves the nearest atoms: 12 Co by 0.06 Å outwards on average; 6 Si by 0.13 Å inwards on average; 2 Er by 0.29 Å inwards.", "A learned potential (PET-OMat) gave DFT its first guess, and found no other low minimum by pushing the atoms around this vacancy."]}, "run_times": {"this_property": ["The learned potential PET-OMat, relaxations of a supercell with a vacancy (71 atoms, 1 defect position): 34 s on 16 vCPUs (AMD EPYC).", "Our DFT code, r²SCAN relaxation in a fixed cell, 2 runs (20 k-points): 50 s (72 atoms, 5 steps) and 53 s (71 atoms, 6 steps) on 16 vCPUs (AMD EPYC).", "Our DFT code, r²SCAN single point, 5 runs: from 15 s (12 atoms, 1,152 k-points) to 4.6 min (71 atoms, 20 k-points, spin-polarised) on 16 vCPUs, summing to 9.8 min.", "Our DFT code, r²SCAN single point (12 atoms, 120 k-points): 5 s on 4 vCPUs (AMD EPYC).", "Together these used 3.2 vCPU-hours.", "Its runs, timed or not, include those on the perfect crystal, but not any shared ones behind its element's energy."]}}